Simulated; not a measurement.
{"formula": "AgNb(PO4)2", "space_group": "C2/m", "property": "point defect", "of": {"defect": "Nd on Ag's site"}, "method": {"name": "r²SCAN supercell at one k-point, searched from several starting structures in PBEsol, corrected for its size, and set against HSE06's band edges, with the 4f electrons of Nd held in the core, as many as Nd³⁺ has", "program": "VASP 6.6.1, with our DFT code for the band edges and the permittivity, and pydefect 0.10.1 for the correction", "known_error": "This sort of defect wasn't checked systematically, but donors' levels deeper than 0.1 eV were 0.4 eV from measured ones on average, and anion vacancies' 0.6 eV; any level at which the 4f shell of Nd gains or loses an electron is missing, and so is any charge that needs one; formation energies were 0.5 eV off for Schottky and Frenkel pairs, nearly all in halides, and a like calculation of neutral oxygen vacancies was 0.8 eV off."}, "notes": ["Charges from +2 to 0 were calculated, in a supercell of 48 atoms whose images lie 9.6 Å apart. There, at one mean-value k-point, away from Γ, VASP relaxed ten defect structures with PBEsol, and then, with r²SCAN, the best at each charge that the defect held. A relaxation stops, often at its first step in the second functional, once it is predicted to gain under 4 meV more in the first or 8 meV in the second, and that gain is counted. One that runs out of steps may have up to 50 meV left. The size correction (after Kumagai and Oba) uses a static permittivity of 7.0 to 11.9 by axis.", "Only the nearest neighbours are listed, so longer bonds may be left out.", "The remaining notes are on the crystal's structure and ground state.", "r²SCAN puts Cu's and Ag's filled d levels too high, so such a compound's gap is typically 0.8 to 1.5 eV too narrow, and can close."], "caution": "Some of these results are doubtful; see the notes after them.", "structure": {"cell": {"a": 8.635, "b": 5.275, "c": 8.038, "beta": 98.95}, "sites": [["Ag", "2a", 0, 0, 0], ["Nb", "2c", 0, 0, 0.5], ["P", "4i", 0.3177, 0, 0.2892], ["O", "4i", 0.1997, 0, 0.4176], ["O", "4i", 0.2401, 0, 0.1112], ["O", "8j", 0.076, 0.2647, 0.6672]], "relaxed_in": "r²SCAN", "starting_structure": "a calculated one from the Alexandria database"}, "values": {"stable_charges": null, "transition_levels": null, "formation_energy_with_fermi_level_at_valence_band_top_eV": null, "formation_energy_with_fermi_level_in_mid_gap_eV": null}, "ground_state": {"method": "r²SCAN", "program": "our DFT code", "energy_above_hull_meV_per_atom": 16, "magnetic_order": "none"}, "notes_on_the_results": {"notes": ["The band edges are HSE06's, by our DFT code, 3.0 eV apart. Aligned by the mean electrostatic potential, HSE06's valence-band top lies 0.82 eV below r²SCAN's, and its conduction-band bottom 0.36 eV above r²SCAN's, whose gap is 1.81 eV with the supercell's settings. Unless it is said below, a deep level stays put while those edges move, so its depth changes by that edge's shift.", "The defect's levels aren't settled, since at a charge of +2 and 0 the whole cell rearranged. Started from the same rearrangement, the perfect supercell gains nothing that matters in PBEsol, so the rearrangement is the defect's own, and reaches too far for this cell.", "The study goes on without counting those runs of the defect, so none of the numbers below is settled. That leaves no calculated state at a charge of 0, though one there may be stable. It may lie far lower, so any formation energy below may be far too high, and any charge beyond those that were calculated is a guess. As the Fermi level rises through the gap, the defect's charge goes from +2 to +1, then 0. (+2/+1) lies 1.79 eV above the valence-band top and 1.20 eV below the conduction-band bottom: its electron traps itself on a single Nb (one with 6 O neighbours). That comes from the closed shell's own orbital, counted from the band edge, which avoids the self-interaction that spreads such a carrier. This level moves with that edge, so HSE06's shift is no part of its depth. (+1/0) isn't settled: at a charge of 0, a state that holds its electron may be missing. It isn't known whether the defect can turn negative.", "At a charge of +2, it has 6 O at 2.25 to 2.72 Å, where Ag had 2 O at 2.13 Å, and lies 1.1 Å off the site. At a charge of +1 the defect has the trapped electron. 80% of its orbital is on one Nb. The Nb's 6 bonds to O, of 1.94 to 2.09 Å, lengthen by between 0.03 and 0.08 Å.", "Formation energy, not settled: 2.50 eV with the Fermi level in mid-gap (−0.49 eV at the valence-band top and 4.10 eV or less at the conduction-band bottom), under the conditions of growth that favour the defect most, with chemical potentials, counted from the elements at 0 K, of −9.92 eV for Nd and 0.00 eV for Ag, in equilibrium with elemental Ag, solid AgPO₃ from the Materials Project and solid NdAgP₄O₁₂ from the Materials Project. Where the energy is below zero, the defect would form until it had moved the Fermi level. These energies put the crystal 16 meV per atom above its competing phases of other formulas, which is within the functional's error, so it is taken as level with them, which narrows the chemical potentials' range or fixes them.", "At a charge of +1 the defect can capture a hole from the valence-band top, which frees 1.79 eV. Its luminescence isn't settled, since its levels aren't, so these numbers are only for information. The atoms then move, by 2.2 amu^½ Å in mass-weighted distance, and give 0.81 eV to phonons, so the emission peaks at 0.98 eV. Of that relaxation, 0.37 eV is the correction for the cell's size, mostly for the ions' polarisation beyond it. The motion and its forces are only those within the cell. By the forces that set off that motion, the phonons' mean energy is 106 meV, and so the Huang–Rhys factor is 7.6. That makes the band 0.69 eV wide at half its height in the cold, and 0.70 eV at 300 K. The two states' parabolas cross 0.30 eV up, which is the classical barrier to capture without light. Any error in HSE06's gap passes into these energies.", "At a charge of +2 and 0 at least one starting structure didn't settle, or rearranged the whole cell, and is left out. The 4f electrons of Nd are held in the core, so any band edge, level or trapping that they would bring is left out.", "These further numbers aren't settled. Another state at a charge of +2 isn't counted, since the whole cell rearranged. If it is counted, then by r²SCAN's own states, at +2, without the trapped one, the charge is +2 throughout the gap. The formation energy in mid-gap is then 1.97 eV, under the conditions of growth that favour the defect most."]}, "run_times": {"this_property": ["Our DFT code, r²SCAN single point (12 atoms, 63 k-points): 8 s on 4 vCPUs (Intel Xeon).", "Our DFT code, HSE06 single point with band energies (12 atoms, 63 k-points, bands at 5 k-points): 1.8 min on 16 vCPUs (Intel Xeon).", "Our DFT code, r²SCAN single point with band energies (12 atoms, 108 k-points, bands at 4 k-points): 8 s on 4 vCPUs (Intel Xeon).", "Our DFT code, r²SCAN DFPT Γ-point phonons, permittivity and Born charges with their ground state (12 atoms, 96 k-points, further k-points of its own for the field's response): 28 s on 16 vCPUs (AMD EPYC).", "pydefect, finite-size charge corrections, 12 runs: 2 to 3 s each on 4 vCPUs (Intel Xeon), summing to 27 s.", "Its runs, timed or not, include those on the perfect crystal, and any on an element, but not those behind its hull of competing phases."]}}